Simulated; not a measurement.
{"formula": "C14H40Si6", "space_group": "P-1", "property": "electric field gradients and quadrupole couplings", "method": {"name": "r²SCAN+rVV10", "program": "dft", "known_error": "In our tests on 74 crystals, 83 quadrupole couplings of various elements lay typically 10% from the measured ones, and within 25% four times in five, though small ones can be far off."}, "notes": ["The gradients are for atoms at rest. Vzz is the tensor's principal value of largest size. A coupling is the size of eQVzz/h, for the isotope's tabulated quadrupole moment Q (Stone, IAEA, INDC(NDS)-0833, 2021). A site's number counts its element's sites in the structure's order.", "Our tests had no ²H. Where water or a CH₃, NH₃ or NH₄ group turns, a measured coupling is an average, and can be far smaller.", "The remaining notes are on the crystal's structure and ground state.", "In a crystal of molecules, the gap in r²SCAN+rVV10 was typically 35 to 45% narrower than by G₀W₀ in our tests."], "caution": "Some of these results are doubtful; see the notes after them.", "values": {"sites": {"Si1": {"Vzz_1e21_V_per_m2": 2.71, "asymmetry": 0.42}, "Si2": {"Vzz_1e21_V_per_m2": 0.68, "asymmetry": 0.66}, "Si3": {"Vzz_1e21_V_per_m2": 0.88, "asymmetry": 0.38}, "C1": {"Vzz_1e21_V_per_m2": -0.98, "asymmetry": 0.24}, "C2": {"Vzz_1e21_V_per_m2": -1.12, "asymmetry": 0.02}, "C3": {"Vzz_1e21_V_per_m2": -0.04, "asymmetry": 0.91}, "C4": {"Vzz_1e21_V_per_m2": -0.97, "asymmetry": 0.21}, "C5": {"Vzz_1e21_V_per_m2": -1.06, "asymmetry": 0.04}, "C6": {"Vzz_1e21_V_per_m2": -1.02, "asymmetry": 0.14}, "C7": {"Vzz_1e21_V_per_m2": -0.99, "asymmetry": 0.26}, "H1": {"Vzz_1e21_V_per_m2": 2.9, "asymmetry": 0.03, "Vzz_axis": "towards a neighbouring C", "isotope": "2H", "quadrupole_coupling_size_MHz": 0.201, "highest_NQR_line_MHz": 0.152}, "H2": {"Vzz_1e21_V_per_m2": 2.89, "asymmetry": 0.02, "Vzz_axis": "towards a neighbouring C", "isotope": "2H", "quadrupole_coupling_size_MHz": 0.199, "highest_NQR_line_MHz": 0.151}, "H3": {"Vzz_1e21_V_per_m2": 2.84, "asymmetry": 0.02, "Vzz_axis": "towards a neighbouring C", "isotope": "2H", "quadrupole_coupling_size_MHz": 0.196, "highest_NQR_line_MHz": 0.148}, "H4": {"Vzz_1e21_V_per_m2": 2.89, "asymmetry": 0.03, "Vzz_axis": "towards a neighbouring C", "isotope": "2H", "quadrupole_coupling_size_MHz": 0.2, "highest_NQR_line_MHz": 0.151}, "H5": {"Vzz_1e21_V_per_m2": 1.34, "asymmetry": 0.01, "Vzz_axis": "towards a neighbouring Si", "isotope": "2H", "quadrupole_coupling_size_MHz": 0.093, "highest_NQR_line_MHz": 0.07}, "H6": {"Vzz_1e21_V_per_m2": 2.86, "asymmetry": 0.03, "Vzz_axis": "towards a neighbouring C", "isotope": "2H", "quadrupole_coupling_size_MHz": 0.198, "highest_NQR_line_MHz": 0.15}, "H7": {"Vzz_1e21_V_per_m2": 2.9, "asymmetry": 0.03, "Vzz_axis": "towards a neighbouring C", "isotope": "2H", "quadrupole_coupling_size_MHz": 0.2, "highest_NQR_line_MHz": 0.152}, "H8": {"Vzz_1e21_V_per_m2": 2.87, "asymmetry": 0.03, "Vzz_axis": "towards a neighbouring C", "isotope": "2H", "quadrupole_coupling_size_MHz": 0.198, "highest_NQR_line_MHz": 0.15}, "H9": {"Vzz_1e21_V_per_m2": 2.86, "asymmetry": 0.03, "Vzz_axis": "towards a neighbouring C", "isotope": "2H", "quadrupole_coupling_size_MHz": 0.198, "highest_NQR_line_MHz": 0.149}, "H10": {"Vzz_1e21_V_per_m2": 2.91, "asymmetry": 0.03, "Vzz_axis": "towards a neighbouring C", "isotope": "2H", "quadrupole_coupling_size_MHz": 0.201, "highest_NQR_line_MHz": 0.152}, "H11": {"Vzz_1e21_V_per_m2": 2.88, "asymmetry": 0.03, "Vzz_axis": "towards a neighbouring C", "isotope": "2H", "quadrupole_coupling_size_MHz": 0.199, "highest_NQR_line_MHz": 0.151}, "H12": {"Vzz_1e21_V_per_m2": 2.89, "asymmetry": 0.03, "Vzz_axis": "towards a neighbouring C", "isotope": "2H", "quadrupole_coupling_size_MHz": 0.2, "highest_NQR_line_MHz": 0.151}, "H13": {"Vzz_1e21_V_per_m2": 1.36, "asymmetry": 0.01, "Vzz_axis": "towards a neighbouring Si", "isotope": "2H", "quadrupole_coupling_size_MHz": 0.094, "highest_NQR_line_MHz": 0.071}, "H14": {"Vzz_1e21_V_per_m2": 2.83, "asymmetry": 0.03, "Vzz_axis": "towards a neighbouring C", "isotope": "2H", "quadrupole_coupling_size_MHz": 0.196, "highest_NQR_line_MHz": 0.148}, "H15": {"Vzz_1e21_V_per_m2": 2.88, "asymmetry": 0.02, "Vzz_axis": "towards a neighbouring C", "isotope": "2H", "quadrupole_coupling_size_MHz": 0.199, "highest_NQR_line_MHz": 0.15}, "H16": {"Vzz_1e21_V_per_m2": 2.9, "asymmetry": 0.03, "Vzz_axis": "towards a neighbouring C", "isotope": "2H", "quadrupole_coupling_size_MHz": 0.2, "highest_NQR_line_MHz": 0.152}, "H17": {"Vzz_1e21_V_per_m2": 2.9, "asymmetry": 0.03, "Vzz_axis": "towards a neighbouring C", "isotope": "2H", "quadrupole_coupling_size_MHz": 0.2, "highest_NQR_line_MHz": 0.152}, "H18": {"Vzz_1e21_V_per_m2": 2.83, "asymmetry": 0.02, "Vzz_axis": "towards a neighbouring C", "isotope": "2H", "quadrupole_coupling_size_MHz": 0.196, "highest_NQR_line_MHz": 0.148}, "H19": {"Vzz_1e21_V_per_m2": 2.89, "asymmetry": 0.03, "Vzz_axis": "towards a neighbouring C", "isotope": "2H", "quadrupole_coupling_size_MHz": 0.2, "highest_NQR_line_MHz": 0.151}, "H20": {"Vzz_1e21_V_per_m2": 2.9, "asymmetry": 0.02, "Vzz_axis": "towards a neighbouring C", "isotope": "2H", "quadrupole_coupling_size_MHz": 0.201, "highest_NQR_line_MHz": 0.152}}}, "structure": {"cell": {"a": 8.38, "b": 8.236, "c": 9.02, "alpha": 103.08, "beta": 92.23, "gamma": 114.08}, "sites": [["Si", "2i", 0.078, 0.109, 0.4148], ["Si", "2i", 0.1029, 0.3147, 0.7642], ["Si", "2i", 0.3372, 0.1045, 0.6728], ["C", "2i", 0.0335, 0.3036, 0.3818], ["C", "2i", 0.0985, 0.291, 0.9665], ["C", "2i", 0.1257, 0.1213, 0.6267], ["C", "2i", 0.2586, 0.1046, 0.2995], ["C", "2i", 0.2825, 0.5486, 0.7759], ["C", "2i", 0.3678, 0.0612, 0.8651], ["C", "2i", 0.4611, 0.6849, 0.3344], ["H", "2i", 0.0023, 0.1559, 0.9729], ["H", "2i", 0.0078, 0.7205, 0.7405], ["H", "2i", 0.0647, 0.3957, 0.0375], ["H", "2i", 0.0675, 0.6747, 0.5551], ["H", "2i", 0.0681, 0.6827, 0.285], ["H", "2i", 0.1549, 0.4315, 0.4152], ["H", "2i", 0.2274, 0.3121, 0.0192], ["H", "2i", 0.2174, 0.0916, 0.1793], ["H", "2i", 0.2558, 0.6539, 0.8543], ["H", "2i", 0.2471, 0.9607, 0.8917], ["H", "2i", 0.2956, -0.0071, 0.3033], ["H", "2i", 0.294, 0.5819, 0.6652], ["H", "2i", 0.3365, 0.9446, 0.5549], ["H", "2i", 0.3537, 0.7231, 0.3648], ["H", "2i", 0.3771, 0.2347, 0.34], ["H", "2i", 0.4109, 0.5611, 0.8214], ["H", "2i", 0.4149, 0.1878, 0.9583], ["H", "2i", 0.4675, 0.0076, 0.8662], ["H", "2i", 0.4141, 0.5831, 0.2225], ["H", "2i", 0.4843, 0.6173, 0.4185]], "relaxed_in": "r²SCAN+rVV10", "starting_structure": "a measured one from the Crystallography Open Database"}, "ground_state": {"method": "r²SCAN+rVV10", "program": "dft", "energy_above_hull_meV_per_atom": 52, "magnetic_order": "none"}, "notes_on_the_results": {"notes": ["Where the asymmetry is near 1, Vzz's sign and axis say little.", "The remaining notes are on the crystal's structure and ground state.", "Its volume ends 7% smaller than in the measured structure from which it began. The calculation leaves out thermal and zero-point expansion."]}, "run_times": {"this_property": ["r²SCAN+rVV10 single point with electric field gradients (60 atoms, 80 k-points): 19 s on 16 vCPUs (AMD EPYC)."]}}